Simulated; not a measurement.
{"series": "on bare Ru(0001): TiL₄ dissociates at its bond to L", "what_changes": "the ligand L", "about": "These values are gathered from the members' own records, and the series may have further members that aren't given here. A pair of members is compared in the methods that have both. The methods disagree on it if two put it in opposite orders, each by more than any stated margin, and it's otherwise too close to tell if one is within that margin. Signs are counted likewise. A percentage is null where the mean size is within the margin. Agreement between methods doesn't show that they're right.", "quantities": [{"quantity": "the adsorption energy, in eV", "methods_and_checks": ["Plane-wave PAW DFT on slabs in the DFT code, with no zero-point terms. A learned potential proposed the structures, r²SCAN+rVV10 converged them, and any other method is a single point on those. This sort of step missed our check against measurements. Against 10 barriers from the gas to the dissociation of H₂, CH₄ and NH₃ on elemental metals, derived from experiments, r²SCAN+rVV10 was off by 0.34 eV on average (55% of their mean size), and too low in 9. Of 24 differences over 0.3 eV between those cases, r²SCAN+rVV10 had the right sign in 24, and was off by 0.26 eV (35%) on average. Most of the references are for a rigid face, where ours relaxes. That of H₂ on Ru is on the way in from the gas, where ours is a later saddle. No precursor was checked. RPBE has no dispersion term, so can put a state that dispersion binds, as it does a large adsorbed molecule, far too high. The methods' agreement is therefore also counted without it."], "members": [{"member": "Cl", "note": "Its own record lists a doubt. Its path starts with one bond already parted, for which no saddle was located.", "r²SCAN+rVV10": -3.53, "rev-vdW-DF2": -2.96, "RPBE": -0.9}, {"member": "NMe₂", "r²SCAN+rVV10": -3.74, "rev-vdW-DF2": -3.02, "RPBE": 0.55}], "agreement": {"margin": 0.03, "all methods but RPBE": {"on_each_member's_sign": {"agree": 2, "disagree": 0}, "on_each_pair's_order": {"agree": 1, "disagree": 0}}, "all methods": {"on_each_member's_sign": {"agree": 1, "disagree": 1}, "on_each_pair's_order": {"agree": 0, "disagree": 1}}, "rev-vdW-DF2 against r²SCAN+rVV10": {"on_each_member's_sign": {"agree": 2, "disagree": 0}, "on_each_pair's_order": {"agree": 1, "disagree": 0}, "mean_difference": 0.645, "mean_absolute_difference_as_percent_of_the_mean_size": 17.7, "mean_absolute_difference_in_changes_between_members_as_percent_of_their_mean_size": 71.4}, "RPBE against r²SCAN+rVV10": {"on_each_member's_sign": {"agree": 1, "disagree": 1}, "on_each_pair's_order": {"agree": 0, "disagree": 1}, "mean_difference": 3.46, "mean_absolute_difference_as_percent_of_the_mean_size": 95.2, "mean_absolute_difference_in_changes_between_members_as_percent_of_their_mean_size": 790.5}}}, {"quantity": "the reaction energy, in eV", "methods_and_checks": ["Plane-wave PAW DFT on slabs in the DFT code, with no zero-point terms. A learned potential proposed the structures, r²SCAN+rVV10 converged them, and any other method is a single point on those. This sort of step missed our check against measurements. Against 10 barriers from the gas to the dissociation of H₂, CH₄ and NH₃ on elemental metals, derived from experiments, r²SCAN+rVV10 was off by 0.34 eV on average (55% of their mean size), and too low in 9. Of 24 differences over 0.3 eV between those cases, r²SCAN+rVV10 had the right sign in 24, and was off by 0.26 eV (35%) on average. Most of the references are for a rigid face, where ours relaxes. That of H₂ on Ru is on the way in from the gas, where ours is a later saddle. No precursor was checked. RPBE has no dispersion term, so can put a state that dispersion binds, as it does a large adsorbed molecule, far too high. The methods' agreement is therefore also counted without it."], "members": [{"member": "Cl", "note": "Its own record lists a doubt.", "r²SCAN+rVV10": -3.5, "rev-vdW-DF2": -2.93, "RPBE": -0.94}, {"member": "NMe₂", "r²SCAN+rVV10": -4.08, "rev-vdW-DF2": -3.38, "RPBE": 0.21}], "agreement": {"margin": 0.03, "all methods but RPBE": {"on_each_member's_sign": {"agree": 2, "disagree": 0}, "on_each_pair's_order": {"agree": 1, "disagree": 0}}, "all methods": {"on_each_member's_sign": {"agree": 1, "disagree": 1}, "on_each_pair's_order": {"agree": 0, "disagree": 1}}, "rev-vdW-DF2 against r²SCAN+rVV10": {"on_each_member's_sign": {"agree": 2, "disagree": 0}, "on_each_pair's_order": {"agree": 1, "disagree": 0}, "mean_difference": 0.635, "mean_absolute_difference_as_percent_of_the_mean_size": 16.8, "mean_absolute_difference_in_changes_between_members_as_percent_of_their_mean_size": 22.4}, "RPBE against r²SCAN+rVV10": {"on_each_member's_sign": {"agree": 1, "disagree": 1}, "on_each_pair's_order": {"agree": 0, "disagree": 1}, "mean_difference": 3.42, "mean_absolute_difference_as_percent_of_the_mean_size": 90.4, "mean_absolute_difference_in_changes_between_members_as_percent_of_their_mean_size": 298.3}}}]}